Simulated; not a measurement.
{"formula": "Tl2TiBrCl5", "space_group": "I4mm", "property": "orbital make-up of the electronic states", "method": {"name": "r²SCAN+rVV10, with Löwdin's projections of the states", "program": "our DFT code", "known_error": "In our tests on 61 crystals, our DFT code and VASP agreed within 0.05 eV on a centre and 1 point on a share nine times in ten, but another choice of orbitals often changes a share by 10 to 60% of itself, and typically moves a centre by 0.1 eV, or by 0.3 for an early metal's d and 0.7 for a metal's p."}, "notes": ["Our DFT code projects the states on free atoms' orbitals, made orthogonal by Löwdin's method, and our own script averages over energy, so counts and shares are approximate.", "A shell's centre is the mean energy of the middle 80% of its filled states, over all its element's atoms, and its marks are the means around their 10% and 90% points. Its count includes its share of the bonds, so a formally empty shell has one too.", "Energies are from the valence-band top, and states are counted down to −17 eV. A shell may have gaps between its marks, so its centre is a mean and needn't be a level. Weight in a distant band can pull a mark far out, and the centre too.", "The shares of the highest filled and the lowest empty state are means over any states that are degenerate with them. Those within 0.3 eV can differ, since a flatter band nearby can outweigh that state.", "The rest of the states lies in shells that aren't named, such as most elements' outer s, or in no orbital, as between the atoms. Most metals' empty p shells aren't projected on, so their neighbours' counts and shares take in part of that weight.", "These states are calculated without spin–orbit coupling, which would split Br 4p and Tl 6p.", "The remaining notes are on the crystal's structure and ground state.", "The gap of a halide in r²SCAN+rVV10 is typically 25 to 35% too narrow, by our tests."], "values": {"filled_shells": {"Tl 6s": {"electrons_per_atom": 2.0, "centre_eV": -2.97, "lower_mark_eV": -4.4, "upper_mark_eV": -0.6}, "Tl 6p": {"electrons_per_atom": 0.7, "centre_eV": null, "lower_mark_eV": null, "upper_mark_eV": -1.0}, "Ti 3d": {"electrons_per_atom": 2.4, "centre_eV": null, "lower_mark_eV": null, "upper_mark_eV": -1.6}, "Br 4p": {"electrons_per_atom": 5.3, "centre_eV": -1.31, "lower_mark_eV": -3.4, "upper_mark_eV": -0.2}, "Cl 3p": {"electrons_per_atom": 5.4, "centre_eV": -1.98, "lower_mark_eV": -3.6, "upper_mark_eV": -0.7}}, "shares_within_0.3_eV_of_the_valence_band_top_percent": {"Br 4p": 57, "Cl 3p": 31, "Tl 6s": 10, "Tl 6p": 1, "Ti 3d": 1, "the rest": 1}, "shares_within_0.3_eV_of_the_conduction_band_bottom_percent": {"Ti 3d": 82, "Cl 3p": 11, "Tl 6p": 3, "Br 4p": 2, "the rest": 1}, "shares_of_the_highest_filled_state_percent": {"Br 4p": 63, "Cl 3p": 32, "Tl 6s": 4, "Ti 3d": 1}, "shares_of_the_lowest_empty_state_percent": {"Ti 3d": 86, "Cl 3p": 7, "Tl 6p": 6, "the rest": 1}}, "structure": {"cell": {"a": 6.881, "c": 9.954}, "sites": [["Tl", "4b", 0, 0.5, 0], ["Ti", "2a", 0, 0, 0.2526], ["Br", "2a", 0, 0, 0.9982], ["Cl", "2a", 0, 0, 0.4877], ["Cl", "8c", 0.2399, 0.2399, 0.2478]], "relaxed_in": "r²SCAN+rVV10", "starting_structure": "a calculated one from the Alexandria database"}, "ground_state": {"method": "r²SCAN+rVV10", "program": "our DFT code", "energy_above_hull_meV_per_atom": 2, "magnetic_order": "none"}, "notes_on_the_results": {"notes": ["Part of Tl 6p lies far down, among the s bands, which pull its lower mark down to −14.4 eV, and can pull its centre too, which comes out at −5.15 eV, so neither is given as a value.", "Part of Ti 3d lies far down, among the s bands, which pull its lower mark down to −8.4 eV, and can pull its centre too, which comes out at −2.87 eV, so neither is given as a value."]}, "run_times": {"this_property": ["Our DFT code, r²SCAN+rVV10 single point with density of states (9 atoms, 5×5×5 k-mesh, 11×11×11 k-mesh for the density of states): 24 s on 16 vCPUs (Intel Xeon)."]}}